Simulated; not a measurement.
{"property": "capture of carriers at a defect's level", "host": "wurtzite BeO", "formula": "BeO", "space_group": "P6_3mc", "defect": "F on a site of O", "symbol": "F_O", "level": "(-1/-2)", "series": ["Capture at the levels of F_O in wurtzite BeO", "Capture at the (-1/-2) level of F_O in wurtzite BeO, alone and with a neighbouring defect", "Capture at the (-1/-2) level of defects on a site of O in wurtzite BeO", "Capture at the (-1/-2) level of F on an anion's site, in several hosts"], "method": "Every value is calculated by DFT, and not measured, in our plane-wave PAW DFT code. Each is under its method's name: the screened hybrid HSE06; DD-r²SCAN, which is r²SCAN with a share of 1/ε∞ = 0.338 of unscreened exact exchange; the middle-range hybrid HISS; or plain r²SCAN, whose gap is too narrow. The cell has 224 sites, on r²SCAN's lattice, with one mean-value k-point and smooth cutoffs centred on 510 eV (HSE06 and HISS) and 570 eV (DD-r²SCAN and r²SCAN). Each charge's start came from a search of many sites, shapes and spins in r²SCAN and HSE06, on an earlier build. HSE06 relaxed those starts. To find two states that a downhill path joins, one charge's structure is then given the other charge and relaxed. Each method relaxed both states at those spins, and followed each along the line through the minima, with closed shells kept unpolarised. Lower electronic states were searched for at both minima's structures, and not at the other points. The points take a looser SCF tolerance than the default, which moved a test's energy by under 0.2 meV. Where the carrier leaves its orbital on the defect, the difference of the two curves is extended as a straight line. Levels have Kumagai and Oba's correction (Phys. Rev. B 89, 195205), and count from that method's own band edges. The ions beyond the cell are added, as a second vibration that a point charge displaces, to the relaxation energies, Huang–Rhys factors, light, barriers and cross-sections. Cross-sections follow Alkauskas, Yan and Van de Walle (Phys. Rev. B 90, 075202), on each method's anharmonic curves. All take HSE06's electron–phonon coupling with the bands within 26 meV of the edge, uncorrected for the cell's charge, and a point charge's Sommerfeld factor at HSE06's harmonic mean mass. That analysis is by our own code. There is no spin–orbit coupling, dispersion term, vibrational entropy or narrowing of the gap by vibrations.", "lab_check": {"result": "This kind missed most of the marks that were set before it was compared with measurements. Only its levels passed. The figures are HSE06's, mostly for Si, Ge and GaN, and no gate oxide or silicon nitride was checked.", "levels": "Passed in HSE06 and DD-r²SCAN, and missed in the other two. 55 of 57 were found, and missed by 0.13 eV on average (10% of the gap), and by up to 0.67. DD-r²SCAN's missed by 0.13, HISS's by 0.18 and r²SCAN's by 0.28. Differences within a host missed by 0.14 eV, which is 90% of their mean size, though those over 0.2 eV had the right sign in 93% of pairs. The only three in oxides (Ga₂O₃ and ZnO) were all about 0.4 eV too shallow (34 to 71% of their depth). HSE06's gaps of GaN and AlN are 8% too narrow, and the other hybrids' 5 to 16% too wide. Oxides' gaps may be further off.", "relaxation_energies": "Missed. 20 were too large by 0.17 eV on average (53% of the measured mean), as an offset and not a factor, and the other hybrids' were larger still. In GaN about 0.07 eV of that comes from how the measured ones are defined. Changes within a host were good to 28%, and those over 0.1 eV had the right sign in 96% of pairs. Ten phonon energies were 37% too low, largely as they leave out the ions beyond the cell.", "light": "Missed. All 16 energies were too low, by 0.45 eV on average (17%; DD-r²SCAN's missed by 12% and HISS's by 11%) and by up to 1.3 in ZnO, though changes over 0.2 eV within a host all had the right sign. Ten widths in GaN were within 11% on average, but their order was unreliable.", "cross_sections": "Missed badly. 30 of 44 got a value. The 16 that release under three times their relaxation energy were off by a median factor of 10, and by up to 10⁵. The other 14 were off by a median factor of about 6,000, and by up to 10¹⁰ or more, nearly all too low, as were all 7 at attractive centres.", "barriers": "Missed. The cross-sections' own had a value for only 11, which missed by 0.02 eV on average, or as much as their size. Of the 16 classical barriers on the curves, 8 were under 0.1 eV, and the rest were 0.12 to 2.3 eV. So a high barrier or a small cross-section here doesn't show that the real capture is slow."}, "known_error": "A random sample, of 69 levels of 25 defects, was repeated in HSE06 in a cell about twice as large, at one k-point. In gaps over 2 eV the levels moved by 0.3% of the gap on average, the relaxation energies by 1.5% of their mean and the barriers by 5% of theirs. In narrower gaps those were 1.3%, 7% and 27%, the last mostly in a few cases. Cross-sections typically moved under twofold, but at worst by over 10⁵ (in Ge). By the later, fuller set of those repeats, about one in nine distances between the minima, and one in seven Huang–Rhys factors, moved by 10% or more. Searching 26 crossings in all coordinates changed their barriers by about 20% of their mean, and lowered 5 by over 0.1 eV. In a small cell, VASP's HSE06 repeated 172 sums of the two relaxation energies to 0.3% of their mean in the wider gaps, and to 0.5% in the narrower. In one more it ended in another electronic state, and was 55% higher. A barrier that rests on an extended curve is rough. Searching 61 defects again, with three times the random moves, found a lower state at 7 of their 183 stable charges (4%).", "definitions": "Q is the mass-weighted distance along the straight line from the higher charge's minimum (x = 0) to the lower's (x = 1). A charge's relaxation energy is its energy at the other's structure above its own minimum. Its phonon energy is from the cell's curvature along Q about that minimum, and its Huang–Rhys factor counts the phonons in its relaxation. A barrier on the curves is the least classical energy at which the two states meet, with the carrier at its band's edge. Tunnelling or a crossing off the line can make a real activation energy far lower, and a repulsive centre's field adds to it. Marcus's is (released − λ)²/4λ, for the mean relaxation energy λ, where the two are within twofold. A capture is inverted if it releases more than the final charge's relaxation energy. Light's energies are vertical ones, between the level and that band's edge. They're given where they lie in the gap and both charges keep the carrier on the defect, and don't show that it glows. A width is at half height, for a Gaussian. It takes one vibration along the line for all those in the cell, and so is narrower than they would give wherever soft and stiff ones both take part. A cross-section is for direct capture by many phonons alone, into one final structure, and is the coefficient over √(3kT/m), with the density-of-states mass. It leaves out capture through excited or hydrogen-like states, other vibrations, Auger capture and light, so a real one can be far larger. The carrier is taken to be in its band, though many oxides trap holes by themselves. A host's atom between the sites, with an empty site beside it, has sometimes just swung aside by about 1 Å, with its bonds whole. A small v is a vacancy.", "notes_with_values_in_HSE06_unless_they_name_another_method": ["Some of these results are doubtful; see the notes after them."], "band_gap_eV": {"HSE06": 9.56, "DD-r²SCAN": 11.71, "HISS": 10.84, "r²SCAN": 8.56}, "level_above_valence_band_eV": {"HSE06": 9.39, "DD-r²SCAN": 10.65, "HISS": 10.18, "r²SCAN": 8.58}, "distance_between_the_minima_u½Å": {"HSE06": 1.95, "DD-r²SCAN": 2.01, "HISS": 1.98, "r²SCAN": 1.89}, "longest_move_of_an_atom_Å": {"HSE06": 0.38, "DD-r²SCAN": 0.4, "HISS": 0.39, "r²SCAN": 0.38}, "part_of_each_relaxation_energy_from_ions_beyond_the_cell_eV": 0.35, "states": [{"charge": -1, "net_spin_μB": 0, "structure_in_HSE06": "One F lies 0.80 Å from a 4-fold site of O, with 3 Be at 1.48 to 1.78 Å. Of the host's other atoms, these have drawn together: Be–Be from 2.68 to 2.17 Å, Be–Be from 2.68 to 2.18 Å and Be–Be from 2.68 to 2.07 Å. Of the host's other atoms, these have drawn apart: Be–O from 1.65 to 2.36 Å.", "relaxation_energy_eV": {"HSE06": 1.94, "DD-r²SCAN": 2.04, "HISS": 2.03, "r²SCAN": 1.89}, "phonon_energy_meV": {"HSE06": 68, "DD-r²SCAN": 68, "HISS": 68, "r²SCAN": 68}, "Huang_Rhys_factor": {"HSE06": 26.0, "DD-r²SCAN": 27.0, "HISS": 27.0, "r²SCAN": 25.0}}, {"charge": -2, "net_spin_μB": 1, "structure_in_HSE06": "One F lies 0.82 Å from a 4-fold site of O, with 3 Be at 1.49 to 1.87 Å. Of the host's other atoms, these have drawn together: Be–Be from 2.69 to 2.18 Å, Be–Be from 2.68 to 2.04 Å, Be–Be from 2.69 to 2.14 Å, Be–Be from 2.68 to 2.15 Å and Be–Be from 2.68 to 2.00 Å. Of the host's other atoms, these have drawn apart: Be–O from 1.64 to 2.27 Å and Be–O from 1.65 to 2.32 Å.", "relaxation_is_a_rough_one_from_an_extended_curve_in": "HSE06 and r²SCAN", "relaxation_energy_eV": {"HSE06": 1.66, "DD-r²SCAN": 1.75, "HISS": 1.75, "r²SCAN": 1.57}, "phonon_energy_meV": {"HSE06": 63, "DD-r²SCAN": 64, "HISS": 64, "r²SCAN": 63}, "Huang_Rhys_factor": {"HSE06": 23.0, "DD-r²SCAN": 25.0, "HISS": 24.0, "r²SCAN": 22.0}}], "electron_capture": {"reaction": "F_O(-1) + e⁻ → F_O(-2)", "centre": "repulsive", "energy_released_eV": {"HSE06": 0.17, "DD-r²SCAN": 1.06, "HISS": 0.67, "r²SCAN": -0.02}, "Marcus's_barrier_eV": {"HSE06": 0.37, "DD-r²SCAN": 0.09, "HISS": 0.2, "r²SCAN": 0.44}, "absorbed_light_that_frees_the_carrier_eV": {"HSE06": 2.11, "DD-r²SCAN": 3.1, "HISS": 2.7, "r²SCAN": 1.87}, "direct_multiphonon_cross_section_at_300_K_cm²": {"HSE06": 3.9e-24, "DD-r²SCAN": 2.2e-19, "HISS": 3.5e-21, "r²SCAN": "under 1e-24"}, "its_range_among_the_hybrids_in_decades": 4.8, "in_HSE06": {"coupling_eV_per_u½Å": 0.034, "coupling_taken_at": "F_O(-2)", "Sommerfeld_factor_at_300_K": 0.00054, "coefficient_at_300_K_cm³_per_s": 6e-17, "cross_section_cm²": {"150 K": "under 1e-24", "450 K": 2.6e-22}, "its_activation_energy_near_300_K_eV": 0.28}}, "hole_capture": {"reaction": "F_O(-2) + h⁺ → F_O(-1)", "centre": "attractive", "energy_released_eV": {"HSE06": 9.39, "DD-r²SCAN": 10.65, "HISS": 10.18, "r²SCAN": 8.58}, "barrier_on_the_curves_eV": {"HSE06": "over 2.5", "DD-r²SCAN": "over 2.5", "HISS": "over 2.5", "r²SCAN": "over 2.5"}, "Marcus's_barrier_eV": {"HSE06": "over 2.5", "DD-r²SCAN": "over 2.5", "HISS": "over 2.5", "r²SCAN": "over 2.5"}, "emitted_light_eV": {"HSE06": 7.46, "DD-r²SCAN": 8.62, "HISS": 8.15, "r²SCAN": 6.69}, "its_width_at_0_K_eV": {"HSE06": 0.86, "DD-r²SCAN": 0.87, "HISS": 0.88, "r²SCAN": 0.85}, "doubts_on_the_cross_section": "In HSE06 the capture releases over three times its relaxation energy, where one vibration gives far too little, and other routes usually take over. An attractive centre often captures much faster through its hydrogen-like states.", "direct_multiphonon_cross_section_at_300_K_cm²": {"HSE06": "under 1e-24", "DD-r²SCAN": "under 1e-24", "HISS": "under 1e-24", "r²SCAN": "under 1e-24"}, "in_HSE06": {"coupling_eV_per_u½Å": 0.0066, "coupling_taken_at": "F_O(-2)", "Sommerfeld_factor_at_300_K": 44.0}}, "agreement_between_methods": {"the_level_lies": {"in the gap's upper half": "HSE06, DD-r²SCAN and HISS", "outside the gap": "r²SCAN"}, "the_lower_barrier_on_the_curves_is": {"the electron's": "HSE06, DD-r²SCAN, HISS and r²SCAN"}, "the_electron's_capture_is": {"not inverted": "HSE06, DD-r²SCAN, HISS and r²SCAN"}, "the_hole's_capture_is": {"inverted": "HSE06, DD-r²SCAN, HISS and r²SCAN"}, "range_of_λ_among_the_hybrids_as_percent_of_its_mean": 5}, "atoms_in_HSE06": {"orbital_that_takes_the_carrier": "By Löwdin's projections at x = 0.5 and one k-point, which can make like atoms differ, it has 23% on Be2 (mostly s), 19% on Be3 (mostly p), 15% on Be4 (mostly p) and 12% on Be6 (mostly p), and 2% on the half of the atoms that is furthest from the defect.", "bonds_and_near_distances_that_change_most_Å_from_-1_to_-2": ["Be3–O1 1.735 → 2.266", "Be3–Be4 2.608 → 2.139", "Be6–Be3 2.624 → 2.179", "O3–Be6 1.668 → 1.898", "Be4–O2 1.688 → 1.821", "Be3–Be5 2.169 → 2.045"], "columns": "atom | place at x = 0, in Å from the defect's middle | move to x = 1, in Å | moments at x = 0 and 1, in μB", "nearest_atoms": ["F1 | 0.00 0.00 0.00 | 0.11 -0.06 0.03 | 0.00 0.03", "Be1 | -0.37 -0.22 -1.42 | 0.02 -0.03 0.04 | 0.00 0.00", "Be2 | -0.47 1.22 1.19 | -0.04 0.00 0.06 | 0.00 0.10", "Be3 | 0.82 -1.03 1.20 | -0.36 -0.12 0.06 | 0.00 0.13", "O1 | 2.27 -0.27 0.62 | 0.13 0.07 -0.05 | 0.00 0.00", "Be4 | -1.78 -1.04 1.32 | 0.11 -0.03 0.04 | 0.00 0.13", "Be5 | -0.49 -0.30 2.75 | -0.04 0.03 0.05 | 0.00 0.06", "O2 | -3.12 -0.28 0.63 | -0.02 -0.01 -0.01 | 0.00 0.02", "Be6 | -0.44 -3.33 1.16 | -0.04 0.21 0.04 | 0.00 0.10", "O3 | -0.44 -4.91 0.62 | -0.01 -0.01 0.00 | 0.00 0.00"]}, "curves_in_HSE06": {"columns": "x | Q in u½Å | the cell's energy in eV above its own minimum, of F_O(-1) | of F_O(-2). Brackets mark a point that the curve leaves out, as one charge's electrons are changing their state there or before it, and a dash one that wasn't obtained.", "points": ["-0.85 | -1.66 | 2.672 | (3.776)", "-0.68 | -1.32 | 1.459 | (2.576)", "-0.49 | -0.95 | 0.649 | (1.778)", "-0.28 | -0.55 | 0.190 | (1.330)", "0.00 | 0.00 | 0.000 | (1.135)", "0.25 | 0.49 | 0.116 | 0.766", "0.50 | 0.97 | 0.427 | 0.372", "0.75 | 1.46 | 0.914 | 0.102", "1.00 | 1.95 | 1.586 | 0.000", "1.30 | 2.53 | 2.696 | 0.180", "1.54 | 2.99 | 3.869 | 0.633", "1.77 | 3.45 | 5.366 | 1.435", "2.00 | 3.90 | 7.223 | 2.640"]}, "host_crystal": {"primitive_cell_Å": ["2.6907 0.0000 0.0000", "-1.3454 2.3303 0.0000", "0.0000 0.0000 4.3706"], "supercell_matrix": [[-3, -5, 1], [-5, -3, -1], [4, 1, -2]], "nearest_image_Å": 12.5, "means_over_directions_in_r²SCAN": {"optical_permittivity": 2.96, "static_permittivity": 6.98, "mean_longitudinal_optical_phonon_meV": 137}, "masses_of_one_band_and_valley_in_HSE06": {"electron": {"density_of_states": 0.57, "harmonic_mean": 0.57}, "hole": {"density_of_states": 1.5, "harmonic_mean": 0.88}}}, "notes_on_the_results": {"notes_with_values_in_HSE06_unless_they_name_another_method": ["F_O(-2) is never the lowest charge (a negative U), by at least 0.51 eV: -1 and -3 are equal at 8.88 eV from the valence band's edge.", "In r²SCAN the level lies outside the gap, so one of the two charges would give up its carrier to a band."]}, "run_times": ["HSE06 relaxation and search for lower electronic states in our DFT code, 3 runs (224 atoms): 18 to 33 s each on one H100.", "HSE06 in our DFT code: both charges' relaxations, the points of both curves, and the searches for lower electronic states (224 atoms): 137 s on one H100.", "HSE06 relaxation of the perfect supercell, and band edges in the primitive cell, in our DFT code (224 atoms): 22 s on one H100.", "HSE06 electron–phonon couplings with the band edges in our DFT code (224 atoms): 68 s on one H100.", "DD-r²SCAN in our DFT code: both charges' relaxations, the points of both curves, and the searches for lower electronic states (224 atoms): 185 s on one H100.", "DD-r²SCAN relaxation of the perfect supercell, and band edges in the primitive cell, in our DFT code (224 atoms): 15 s on one H100.", "HISS in our DFT code: both charges' relaxations, the points of both curves, and the searches for lower electronic states (224 atoms): 170 s on one H100.", "HISS relaxation of the perfect supercell, and band edges in the primitive cell, in our DFT code (224 atoms): 36 s on one H100.", "r²SCAN in our DFT code: both charges' relaxations, the points of both curves, and the searches for lower electronic states (224 atoms): 777 s on 32 vCPUs (Intel Xeon 6975P-C).", "r²SCAN relaxation of the perfect supercell, and band edges in the primitive cell, in our DFT code (224 atoms): 17 s on 32 vCPUs (Intel Xeon 6975P-C)."]}